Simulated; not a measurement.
{"formula": "MgZn2O3", "space_group": "Imm2", "property": "point defect", "of": {"defect": "Cl on O's site", "site": ["O", "4d", 0, 0.1656, 0.7481]}, "method": {"name": "r²SCAN supercell at one k-point, searched from several starting structures in PBEsol, relaxed in VASP, given its energies by single points in our DFT code, corrected for its size, and set against HSE06's band edges", "program": "VASP 6.6.1 for the supercells' structures, with our DFT code for their energies, our DFT code for the band edges and the permittivity, and pydefect 0.10.1 for the correction", "known_error": "Twenty donors' levels were 0.15 eV from measured ones on average, but the seven deeper than 0.1 eV were 0.4 off and the worst 1.4; formation energies were 0.5 eV off for Schottky and Frenkel pairs, nearly all in halides, and a like calculation of neutral oxygen vacancies was 0.8 eV off. All those tests but the oxygen vacancies' had VASP's energies for the supercells, and not our DFT code's. The cells weren't relaxed again in our DFT code, which would usually change the energies only slightly."}, "notes": ["Charges from +1 to −1 were calculated, in a supercell of 54 atoms whose images lie 9.6 Å apart. There, at one mean-value k-point, away from Γ, VASP relaxed eleven defect structures with PBEsol, and then, with r²SCAN, the best at each charge that the defect held. A relaxation stops, often at its first step in the second functional, once it is predicted to gain under 4 meV more in the first or 8 meV in the second, and that gain is counted. One that runs out of steps may have up to 50 meV left. The size correction (after Kumagai and Oba) uses a static permittivity of 7.5 to 7.8 by axis. Of two sites it is on the one that is lowest at a charge of +1, by 0.32 eV in PBEsol. Its other charges were started only there, and on another site its levels may differ.", "The remaining notes are on the crystal's structure and ground state.", "The gap of an oxide of Zn, Cd, In or tetravalent Sn in r²SCAN is often half the real one."], "caution": "Some of these results are doubtful; see the notes after them.", "structure": {"cell": {"a": 3.231, "b": 9.662, "c": 4.536}, "sites": [["Mg", "2a", 0, 0, 0], ["Zn", "4d", 0, 0.3333, 0.9961], ["O", "2b", 0, 0.5, 0.7443], ["O", "4d", 0, 0.1656, 0.7481]], "relaxed_in": "r²SCAN", "starting_structure": "a calculated one from the Alexandria database"}, "values": {"host_band_gap_eV": 3.21, "stable_charges": [1, 0], "further_charges_may_be_stable": true, "transition_levels": [{"charges": "+1/0", "above_valence_band_eV": 3.14, "below_conduction_band_eV": 0.06, "kind": "shallow donor"}], "formation_energy_with_fermi_level_at_valence_band_top_eV": {"+1": -1.62, "0": 1.52}, "formation_energy_with_fermi_level_in_mid_gap_eV": -0.01, "growth_for_these_energies": {"favours_the_defect": "most", "chemical_potentials_from_elements_at_0_K_eV": {"Cl": -2.07, "O": -3.27}, "in_equilibrium_with": ["the phases into which the crystal would decompose, in its place", "elemental Zn", "solid ZnO from the Materials Project", "solid ZnCl₂ from the Materials Project"]}}, "ground_state": {"method": "r²SCAN", "program": "our DFT code", "energy_above_hull_meV_per_atom": 47, "magnetic_order": "none"}, "notes_on_the_results": {"notes": ["Aligned by the mean electrostatic potential, HSE06's valence-band top lies 0.91 eV below r²SCAN's, and its conduction-band bottom 0.31 eV above r²SCAN's, whose gap is 1.98 eV with the supercell's settings. Unless it is said below, a deep level stays put while those edges move, so its depth changes by that edge's shift.", "The formation energies and levels are from single points in our DFT code with r²SCAN, at the same k-point, on the structures that VASP relaxed: the perfect cell's and the defect's at a charge of +1. The elements' energies are our DFT code's too, as the chemical potentials are. The structures, the spins, the orbitals that decide which states count and the band masses are VASP's. So are r²SCAN's own gap and band edges above.", "The level (+1/0) is shallow: no deeper state of its electron was found by a search that began in PBEsol, and a hydrogen-like model with a calculated band mass of 0.27 free-electron masses binds it by roughly 0.064 eV.", "At a charge of +1, it has 3 Zn at 2.33 Å and 1 Mg at 2.35 Å, where O had 1 Mg at 1.97 Å and 3 Zn at 1.98 Å.", "These energies put the crystal 47 meV per atom above its competing phases of other formulas, so it is taken as level with them, which narrows the chemical potentials' range or fixes them.", "At a charge of −1 the extra electrons spread widely from each of the search's usual starting structures that settled in PBEsol, whose conduction band lies too low. So four distorted starting structures were relaxed again at a k-point where that band lies 1.01 eV higher. None gave a settled structure with those electrons localised in the gap. A DX centre isn't ruled out.", "Cl₂ and O₂ are taken as no richer than at 1000 K and 1 bar, and all else is at 0 K. With the Fermi level less than 1.62 eV above the valence-band top its energy is below zero, so it would form until it had pushed the Fermi level back. The supercell's shape and volume were held, and the strain around this Cl reaches its images, so the formation energies may be too high or too low.", "Only the nearest neighbours are listed, so longer bonds may be left out. HSE06 often makes so wide a gap too narrow, by a few tenths of an eV or, in the widest, by over 2 eV, so levels may lie further from one edge or both than is given, and one just inside the true gap may be missed. The edges' error also passes into the formation energies of charged states, and of those with a shallow or localised carrier."]}, "run_times": {"this_property": ["Our DFT code, r²SCAN single point (6 atoms, 128 k-points): 6 s on 4 vCPUs (AMD EPYC).", "Our DFT code, HSE06 single point with band energies (6 atoms, 135 k-points, bands at 1 k-point): 20 s on 16 vCPUs (AMD EPYC).", "Our DFT code, r²SCAN single point with band energies (6 atoms, 243 k-points, bands at 4 k-points): 9 s on 4 vCPUs (AMD EPYC).", "Our DFT code, r²SCAN DFPT Γ-point phonons, permittivity and Born charges with their ground state (6 atoms, 192 k-points, further k-points of its own for the field's response): 48 s on 4 vCPUs (Intel Xeon 6975P-C).", "pydefect, finite-size charge corrections, 10 runs: 2 to 3 s each on 4 vCPUs (AMD EPYC), summing to 25 s.", "Our DFT code, r²SCAN single point, 2 runs (54 atoms, 1 k-point): 15 s (charged cell) and 20 s on 4 vCPUs (Intel Xeon).", "Its runs, timed or not, include those on the perfect crystal, and any on an element, but not those behind its hull of competing phases."]}}